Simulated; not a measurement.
{"material": "amorphous SiO₂/largely crystalline HfO₂ with an oxide layer of 75% Sc and 25% Ge", "family": "dipole layers between amorphous silica and largely crystalline hafnia", "design": {"dopant": "Ge", "codopant": "Sc", "share": 75}, "added_cations_1e14_per_cm2": {"Ge": 1.81, "Sc": 5.44}, "method": "Learned potentials made this structure. NEP89 quenched the two films, and PET-MAD relaxed them, and then, with every mass set to 25 u, melted the middle of the stack at 5000 K, held it at 3200 K for 4.5 ps, cooled it to 1400 K in 9 ps and then to 100 K, and relaxed it. r²SCAN at 500 eV (PAW, Γ point, dipole correction) then relaxed it for up to 12 steps, towards 0.12 eV/Å. Atoms tagged 0 stayed where the potentials put them, and those tagged 2 moved as one body. The undoped stacks' and crystalline oxides' values were calculated beforehand in the DFT code, with the same PAW files. A threshold shift is the vacuum step of a blank, which is the same stack with a layer of HfO₂, less this stack's.", "check_against_measurements": "This method missed its check: for six elements, differences between mean shifts were 0.32 V off, where 0.25 was allowed and predicting no change gives 0.44. That supports a large change's direction, and not its size. The other quantities are unchecked. No measured shift was compared for Ge. Measured with Sc alone, in other stacks: −0.05 V for a whole film of its oxide, with fixed charge taken out (Adachi et al., ECS Transactions 11(4), 157, 2007).", "limits": "There is no silicon channel, gate metal or fixed charge, and the layer was put at the interface by hand. The potentials have no explicit long-range electrostatics. PET-MAD's energies favour large dipoles more than r²SCAN's do, so it probably exaggerates differences between layers. The slab's free faces can set its gap. The melt's height is fixed by an assumed volume for each oxide, which the added thickness mostly repeats.", "note": "This is one small glass. Its step scatters from glass to glass by 0.6 to 1.2 V, depending on the layer, so only the mean of many is a prediction. A state's shares are as the DFT code divides it among the atoms, and another division would give other shares.", "zero_of_the_shifts": "The blank only adds HfO₂ to HfO₂, which should shift nothing, yet its vacuum step lies 0.26 ± 0.05 V from that of the stack with no layer, for an unknown cause. So the zero of these shifts is unsure by about that much, and those from the blank were mostly more negative than the measured ones. This layer's mean shift is negative from the blank and positive from the stack with no layer, so the calculation doesn't show which way it moves a threshold.", "threshold_shift_of_all_cells_V": {"mean": -0.05, "standard_error": 0.074, "cells": 128, "mean_from_the_stack_with_no_layer": 0.215}, "r2SCAN": {"vacuum_step_hafnia_less_silica_eV": -1.795, "slab_gap_eV": 4.153, "highest_filled_state_shares": {"O": 0.95, "Si": 0.0, "Hf": 0.05, "Sc": 0.0, "Ge": 0.0}, "lowest_empty_state_shares": {"O": 0.44, "Si": 0.0, "Hf": 0.45, "Sc": 0.02, "Ge": 0.09}, "threshold_shift_V": 0.372, "largest_force_left_eV_per_angstrom": 0.114, "dopants": {"Ge": {"effective_coordination_number": 4.93, "oxygen_bond_angstrom": 1.842, "share_of_its_oxygens_on_Si": 0.2, "share_of_its_oxygens_on_Hf": 0.7}, "Sc": {"effective_coordination_number": 4.98, "oxygen_bond_angstrom": 2.08, "share_of_its_oxygens_on_Si": 0.46, "share_of_its_oxygens_on_Hf": 0.58}}, "Si_O_Si_bridges": 40, "oxygens_on_one_Si": 16, "O_O_bonds": 0}, "structure_from_the_learned_potentials": {"cell_angstrom": [10.5, 10.5, 29.0], "elements": "O O Si O O O O O O Si Si O Si Si Si O O O Si O O O Si O O O Si Si O O Si O O O Si O Si O O Si O O O O O Si O Si O Si Si O O Si Si Si O O O O O Si O O O O Si Si O O O O Hf Hf O Hf O O Hf O Hf O O Hf Hf O Hf O Hf O O O O O O Hf O O O O O Hf O Hf O O Hf Hf O O Hf O O O O O O O O O Hf O O O O Hf O O Hf Hf Hf O O Hf O Hf Hf O O O O O Hf O O O Sc O O O O O Sc Sc O O O Sc Ge Ge O O O Sc Sc", "tags": "100001000111110101000100000111101001000111011101100111001001000100101010111212121111222121222211111122111121212122212122121122121111222222221122111111111111111111111", "positions_angstrom": [[5.224, 4.406, 10.357], [2.27, 1.735, 8.587], [4.449, 5.534, 6.389], [8.019, 7.15, 5.397], [8.524, 3.012, 6.621], [10.462, 5.192, 10.665], [5.318, 6.712, 5.648], [0.569, 9.319, 8.837], [6.514, 10.289, 7.887], [2.856, 0.774, 9.764], [2.518, 7.804, 11.912], [5.749, 8.64, 9.881], [10.142, 1.679, 12.84], [1.799, 8.559, 15.807], [6.81, 8.898, 8.704], [8.928, 1.954, 13.894], [5.598, 1.404, 6.024], [8.329, 9.04, 9.334], [6.651, 0.181, 6.289], [6.735, 7.722, 7.594], [9.37, 0.597, 8.04], [1.135, 1.86, 13.567], [8.494, 4.187, 7.734], [1.124, 5.967, 8.512], [9.398, 8.479, 7.088], [2.342, 7.92, 7.366], [1.857, 1.486, 6.999], [9.575, 3.842, 10.444], [4.202, 1.399, 10.422], [3.188, 6.558, 12.687], [5.488, 4.04, 11.909], [7.057, 4.287, 8.434], [4.062, 4.008, 12.758], [2.818, 5.676, 6.295], [5.484, 4.293, 8.779], [1.919, 4.584, 13.828], [4.62, 2.615, 6.522], [8.17, 0.663, 5.852], [8.886, 5.684, 7.318], [5.327, 8.916, 11.427], [1.389, 8.524, 12.805], [5.948, 7.848, 12.392], [1.88, 10.378, 6.767], [3.662, 8.919, 11.624], [9.988, 2.603, 11.457], [1.346, 5.789, 10.106], [4.791, 5.529, 7.984], [2.801, 5.0, 12.522], [5.782, 10.415, 11.846], [1.972, 9.331, 8.001], [1.638, 6.504, 7.046], [8.169, 4.456, 11.019], [10.21, 0.059, 12.614], [8.72, 1.959, 15.501], [9.27, 1.555, 6.717], [6.573, 7.714, 5.975], [1.763, 7.276, 10.582], [0.367, 1.914, 6.44], [4.869, 4.063, 5.789], [9.11, 3.353, 16.243], [4.868, 2.918, 8.123], [9.285, 6.987, 6.435], [3.149, 9.836, 8.992], [8.409, 9.215, 14.569], [9.59, 3.572, 8.762], [6.321, 9.27, 5.502], [4.894, 1.257, 11.894], [9.541, 9.507, 8.344], [1.816, 0.558, 10.952], [3.066, 2.214, 6.202], [2.366, 4.804, 10.954], [0.346, 6.641, 6.044], [6.694, 1.531, 18.081], [10.04, 1.724, 18.224], [10.332, 8.795, 19.36], [3.192, 0.778, 22.066], [6.306, 8.508, 19.348], [8.442, 9.87, 21.587], [6.538, 7.111, 17.652], [6.69, 7.465, 23.601], [8.539, 5.238, 15.757], [8.128, 2.698, 18.919], [10.141, 5.778, 19.993], [4.439, 10.006, 15.99], [10.191, 6.026, 22.077], [3.188, 4.652, 23.551], [8.445, 3.361, 23.174], [7.0, 6.698, 15.657], [4.943, 8.613, 23.171], [6.678, 5.458, 19.954], [1.443, 7.142, 21.785], [4.94, 1.897, 21.78], [4.942, 7.144, 21.783], [3.19, 9.902, 23.534], [2.966, 3.475, 19.253], [8.398, 9.307, 19.474], [2.7, 9.62, 14.978], [3.444, 8.665, 19.508], [1.464, 0.977, 18.06], [2.28, 3.475, 16.281], [10.19, 7.464, 23.6], [3.192, 6.025, 22.077], [9.839, 0.952, 16.194], [1.522, 9.892, 19.38], [8.456, 0.227, 18.105], [10.294, 0.756, 19.963], [6.691, 6.028, 22.074], [1.594, 5.29, 15.802], [10.196, 2.212, 23.594], [10.294, 5.975, 15.788], [8.442, 8.616, 23.172], [3.217, 5.952, 19.944], [8.447, 4.62, 21.594], [1.446, 1.896, 21.775], [1.437, 9.868, 21.587], [4.865, 5.848, 17.954], [6.694, 9.908, 23.543], [4.808, 8.187, 17.025], [4.947, 9.869, 21.588], [10.196, 4.654, 23.552], [1.425, 4.78, 19.472], [3.192, 2.208, 23.601], [6.516, 0.475, 19.938], [8.244, 8.226, 17.676], [4.937, 4.618, 21.595], [4.941, 3.361, 23.176], [2.524, 7.084, 15.713], [6.692, 4.655, 23.545], [4.791, 4.544, 19.474], [3.312, 7.226, 18.087], [8.544, 4.613, 19.431], [5.305, 2.938, 18.361], [8.44, 7.145, 21.783], [10.194, 0.777, 22.068], [6.692, 2.214, 23.597], [1.442, 8.612, 23.172], [6.692, 0.779, 22.069], [3.194, 7.462, 23.603], [10.191, 9.906, 23.542], [8.443, 1.896, 21.781], [5.764, 9.597, 14.759], [10.49, 3.586, 18.759], [1.444, 3.361, 23.173], [1.442, 4.617, 21.592], [1.993, 8.835, 17.433], [3.394, 0.583, 19.917], [9.148, 9.478, 16.332], [6.3, 5.206, 12.654], [7.25, 1.575, 16.112], [0.264, 8.688, 15.344], [5.939, 2.496, 12.079], [3.832, 1.463, 15.95], [1.972, 0.059, 12.777], [3.305, 1.985, 17.903], [7.912, 5.46, 17.738], [8.591, 7.12, 12.778], [1.79, 5.846, 17.813], [9.868, 8.68, 13.336], [4.929, 9.842, 19.648], [8.037, 5.465, 12.481], [8.595, 4.639, 13.884], [3.745, 1.206, 13.064], [4.998, 0.204, 17.932], [2.826, 2.557, 14.525], [6.803, 8.076, 14.116]]}, "structure_after_r2SCAN": {"cell_angstrom": [10.5, 10.5, 29.0], "elements": "O O Si O O O O O O Si Si O Si Si Si O O O Si O O O Si O O O Si Si O O Si O O O Si O Si O O Si O O O O O Si O Si O Si Si O O Si Si Si O O O O O Si O O O O Si Si O O O O Hf Hf O Hf O O Hf O Hf O O Hf Hf O Hf O Hf O O O O O O Hf O O O O O Hf O Hf O O Hf Hf O O Hf O O O O O O O O O Hf O O O O Hf O O Hf Hf Hf O O Hf O Hf Hf O O O O O Hf O O O Sc O O O O O Sc Sc O O O Sc Ge Ge O O O Sc Sc", "tags": "100001000111110101000100000111101001000111011101100111001001000100101010111212121111222121222211111122111121212122212122121122121111222222221122111111111111111111111", "positions_angstrom": [[5.241, 4.44, 10.354], [2.27, 1.735, 8.587], [4.449, 5.534, 6.389], [8.019, 7.15, 5.397], [8.524, 3.012, 6.621], [10.501, 5.233, 10.679], [5.318, 6.712, 5.648], [0.569, 9.319, 8.837], [6.514, 10.289, 7.887], [2.894, 0.784, 9.742], [2.566, 7.847, 11.837], [5.73, 8.604, 9.843], [10.237, 1.749, 12.708], [1.897, 8.712, 15.576], [6.81, 8.898, 8.704], [8.978, 2.085, 13.682], [5.598, 1.404, 6.024], [8.327, 9.04, 9.336], [6.651, 0.181, 6.289], [6.735, 7.722, 7.594], [9.37, 0.597, 8.04], [1.211, 1.951, 13.451], [8.494, 4.187, 7.734], [1.124, 5.967, 8.512], [9.398, 8.479, 7.088], [2.342, 7.92, 7.366], [1.857, 1.486, 6.999], [9.606, 3.894, 10.402], [4.268, 1.393, 10.351], [3.3, 6.599, 12.549], [5.556, 4.048, 11.886], [7.057, 4.287, 8.434], [4.109, 4.037, 12.72], [2.818, 5.676, 6.295], [5.484, 4.293, 8.779], [1.929, 4.697, 13.663], [4.62, 2.615, 6.522], [8.17, 0.663, 5.852], [8.886, 5.684, 7.318], [5.332, 8.929, 11.375], [1.439, 8.54, 12.738], [5.883, 7.839, 12.359], [1.88, 10.378, 6.767], [3.676, 8.998, 11.572], [10.07, 2.637, 11.331], [1.375, 5.813, 10.084], [4.791, 5.529, 7.984], [2.876, 5.054, 12.402], [5.861, 10.415, 11.748], [1.972, 9.331, 8.001], [1.638, 6.504, 7.046], [8.188, 4.518, 10.918], [10.288, 0.126, 12.536], [8.792, 2.103, 15.277], [9.27, 1.555, 6.717], [6.573, 7.714, 5.975], [1.806, 7.304, 10.523], [0.367, 1.914, 6.44], [4.869, 4.063, 5.789], [9.243, 3.476, 16.042], [4.868, 2.918, 8.123], [9.285, 6.987, 6.435], [3.149, 9.836, 8.992], [8.497, 9.302, 14.434], [9.59, 3.572, 8.762], [6.321, 9.27, 5.502], [4.973, 1.262, 11.814], [9.541, 9.507, 8.344], [1.866, 0.607, 10.935], [3.066, 2.214, 6.202], [2.434, 4.817, 10.851], [0.346, 6.641, 6.044], [6.774, 1.76, 17.828], [10.111, 1.959, 17.937], [10.394, 9.097, 19.04], [3.292, 1.045, 21.786], [6.369, 8.731, 19.128], [8.541, 10.137, 21.307], [6.642, 7.245, 17.474], [6.79, 7.732, 23.32], [8.646, 5.369, 15.548], [8.212, 2.91, 18.68], [10.241, 6.024, 19.72], [4.548, 10.185, 15.767], [10.291, 6.293, 21.797], [3.287, 4.919, 23.271], [8.545, 3.628, 22.893], [7.106, 6.818, 15.476], [5.043, 8.88, 22.891], [6.772, 5.764, 19.651], [1.543, 7.409, 21.505], [5.04, 2.164, 21.5], [5.042, 7.411, 21.502], [3.289, 10.169, 23.254], [3.057, 3.719, 19.023], [8.421, 9.555, 19.23], [2.802, 9.775, 14.756], [3.54, 8.911, 19.254], [1.538, 1.202, 17.78], [2.411, 3.666, 16.111], [10.29, 7.731, 23.32], [3.292, 6.292, 21.797], [9.905, 1.085, 15.949], [1.591, 10.133, 19.094], [8.51, 0.438, 17.841], [10.387, 1.04, 19.694], [6.79, 6.295, 21.794], [1.681, 5.462, 15.602], [10.295, 2.478, 23.314], [10.379, 6.144, 15.618], [8.542, 8.883, 22.892], [3.316, 6.203, 19.679], [8.546, 4.887, 21.314], [1.546, 2.163, 21.495], [1.537, 10.134, 21.307], [4.93, 6.018, 17.672], [6.794, 10.175, 23.263], [4.932, 8.364, 16.786], [5.047, 10.136, 21.308], [10.296, 4.921, 23.271], [1.511, 5.013, 19.206], [3.291, 2.475, 23.32], [6.635, 0.7, 19.68], [8.31, 8.392, 17.494], [5.037, 4.885, 21.314], [5.041, 3.628, 22.895], [2.62, 7.245, 15.452], [6.792, 4.922, 23.265], [4.874, 4.758, 19.209], [3.423, 7.446, 17.855], [8.666, 4.814, 19.186], [5.382, 3.154, 18.117], [8.54, 7.412, 21.503], [10.293, 1.044, 21.787], [6.791, 2.481, 23.316], [1.542, 8.878, 22.891], [6.791, 1.046, 21.788], [3.294, 7.729, 23.323], [10.291, 10.173, 23.262], [8.543, 2.163, 21.5], [5.893, 9.801, 14.564], [10.574, 3.822, 18.497], [1.544, 3.627, 22.893], [1.542, 4.883, 21.312], [2.104, 9.03, 17.186], [3.494, 0.844, 19.633], [9.268, 9.61, 16.174], [6.379, 5.189, 12.65], [7.304, 1.802, 15.868], [0.358, 8.841, 15.154], [6.008, 2.507, 12.015], [3.926, 1.64, 15.753], [2.047, 0.099, 12.753], [3.369, 2.221, 17.663], [8.024, 5.61, 17.503], [8.568, 7.248, 12.594], [1.887, 6.08, 17.572], [9.913, 8.755, 13.18], [5.013, 10.066, 19.387], [8.078, 5.568, 12.342], [8.801, 4.78, 13.684], [3.828, 1.24, 12.976], [5.13, 0.388, 17.685], [2.921, 2.696, 14.344], [6.868, 8.202, 13.986]]}, "run_times": ["melt and quench of 2 cells with the learned potential PET-MAD, 64 runs (165 atoms): 1,991 to 5,880 s each on 4 vCPUs (AMD EPYC, Intel Xeon).", "r²SCAN relaxation, 128 runs (165 atoms): 129 to 1,307 s each on 16 vCPUs (AMD EPYC, Intel Xeon).", "HSE06 single point, 4 runs (165 atoms): 437 to 1,139 s each on 16 vCPUs (AMD EPYC, Intel Xeon)."]}